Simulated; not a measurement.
{"property": "adsorption energy", "adsorbate": "OH", "adsorbate_name": "hydroxyl radical", "adsorbate_formula": "HO", "surface": "bare Pt(111)", "series": ["Adsorption of OHx on bare Pt(111), changing the number of H", "Adsorption of the radicals CH3, NH2, OH and F on bare Pt(111), changing the element", "Adsorption of OH on the close-packed faces of bare metals, changing the metal"], "definition": "The energy of the slab with one adsorbate, less those of the relaxed clean slab and the free adsorbate, so that a negative one means binding. It has no zero-point, thermal or spin–orbit term.", "method": "Plane-wave PAW DFT, with a dipole correction and Gaussian smearing of 0.2 eV, extrapolated to none. r²SCAN+rVV10 relaxed the slabs at a cutoff of 570 eV with a Γ-centred 3×3 mesh. rev-vdW-DF2, vdW-DF2 and RPBE each relaxed the lowest structure and its references again, with no search of its own (so a looser form may be lower in it) and with the slab scaled to its own lattice, at 510 eV (570 for vdW-DF2). The free adsorbate is in a box, at Γ with 0.01 eV of smearing. The DFT code's cutoffs are the middle of a smooth edge, and its single points have its search for lower electronic states. The slab's runs have no spin, and that with the adsorbate was tested for a magnetic state.", "slab": "The slab was cut from the bulk crystal, with 4 atomic layers. The lowest 2 are held at the bulk's places. Its cell has 64 Pt, and one adsorbate on one side, which is 0.94 per nm².", "search": "The learned potential PET-MAD with D3 and another learned potential proposed poses from 208 starts and 24 further moves. DFT took a few steps in 8 trials, and went on to relax 4. The search was for the whole molecule, and didn't look for its reactions, whose products may lie much lower. Starts were put in contact, so a barrier may lie between the gas and a structure here.", "known_errors": "Against 21 measured energies of atoms, CH₃, CO and NO on late transition metals, most at a higher coverage than ours, r²SCAN+rVV10 failed our check. It missed them by 0.55 eV on average (23% of their mean), always binding too strongly, and changes between like cases by 0.14 eV (38%). The other methods' errors in the energies were 20% in rev-vdW-DF2, 8% in vdW-DF2 and 8% in RPBE. For CO and NO alone r²SCAN+rVV10's error was 51%, and it put CO on another site on 4 of 5 metals where it is measured on top. Against the RPA on its own structures, on Cu, Ru, Mo and TiN, r²SCAN+rVV10 bound molecules more strongly by 0.42 eV on average (44%, in 38 cases), and atoms and radicals by 0.45 eV (12%, in 17). rev-vdW-DF2 did so by 21% and 13%. In 70 random cases, two searches that were at least as thorough as this one differed by over 0.05 eV in five (by up to 1.2 eV, or about 50%), and in a sixth only one of them found a minimum with the molecule whole. So a lower structure is missed in a few per cent or more. In 25 cases, 1.3 to 2 times the area moved the energy by 0.02 eV on average (1%), and 0.19 at most. On ten metallic faces two more held layers moved CO's and O's energies by 0.06 eV on average (2%), and by 0.13 at most.", "notes": ["The energies here count from the unsheared slab, with the crystal's own stacking."], "doubts": ["Some of these results are doubtful; see the notes after them."], "adsorption_energy_eV": {"r²SCAN+rVV10": -2.33, "rev-vdW-DF2": -2.41, "vdW-DF2": -2.14, "RPBE": -1.86}, "agreement": "The 4 functionals agree on the sign. They span 0.55 eV, or 24% of r²SCAN+rVV10's value.", "in_r²SCAN+rVV10": {"geometry": {"about": "A bond here is a distance within 0.4 Å of the sum of two covalent radii, or 0.3 Å with H.", "binding": "Its O is bonded to 2 Pt of the surface.", "bonds_to_the_surface": {"adsorbate O to surface Pt": {"ang": [2.13, 2.13], "bond_index_ICOBI": [0.34, 0.34]}}, "height_of_its_lowest_O_over_the_outermost_Pt_ang": 1.6, "its_most_changed_bonds_free_and_adsorbed_ang": {"O–H": [[0.973, 0.97]]}, "largest_move_in_the_slab_but_for_H_ang": {"Pt": 0.14}, "shortest_distance_to_its_periodic_images_ang": 10.41}, "parts_of_the_energy_eV": {"straining_the_slab": 0.24, "straining_the_adsorbate": 0.0, "joining_the_two_in_those_shapes": -2.57}, "rVV10's_term_within_the_whole_eV": -0.14, "bader_charges_e": {"net_on_the_adsorbate's_atoms": -0.38, "at_its_closest_bonds_before_and_after": {"adsorbate O": [-0.56, -0.97], "surface Pt": [-0.05, 0.16]}}, "dipole_of_the_free_adsorbate_debye": 1.64, "work_function_clean_and_covered_eV": [5.82, 5.58], "d_band_centre_of_the_clean_site_from_the_fermi_level_eV": {"Pt": -2.36}, "moments_muB": {"free_adsorbate": 1.0, "clean_slab": 0.0, "slab_with_the_adsorbate": 0.0, "of_which_on_the_adsorbate_by_hirshfeld": 0.0}, "vibrations": {"about": "Harmonic and unscaled. The slab is fixed. Modes against the surface are rough, and those under 100 cm⁻¹ aren't listed.", "free_per_cm": [3716], "adsorbed_per_cm": [3685, 763, 721, 400, 242, 168], "change_of_zero_point_energy_on_adsorption_eV": 0.14}, "other_relaxed_structures": [{"binding": "Its O is bonded to 3 Pt of the surface, in a hollow with no atom of the next layer beneath it.", "closest_bonds": ["adsorbate O to surface Pt, 2.18 Å", "adsorbate O to surface Pt, 2.18 Å"], "energy_from_the_same_zero_eV": -2.26}, {"binding": "Its O is bonded to 1 Pt of the surface.", "closest_bonds": ["adsorbate O to surface Pt, 1.96 Å"], "energy_from_the_same_zero_eV": -2.23}], "structure": {"about": "In Å, from the slab's nearest atom, with z along the outward normal.", "cell_ang": [[11.102, 0.0, 0.0], [-5.551, 9.615, 0.0], [0.0, 0.0, 24.0]], "adsorbate": ["O 1.43 -0.27 1.56", "H 1.43 0.55 2.07"], "nearest_atoms_of_the_slab": ["Pt 0.00 0.00 0.00", "Pt 2.86 0.00 0.00", "Pt 1.43 -2.58 -0.13", "Pt 1.43 2.42 -0.10", "Pt -1.35 -2.48 -0.07", "Pt 4.21 -2.48 -0.07", "Pt -1.37 2.38 -0.03", "Pt 4.23 2.38 -0.03", "Pt 1.43 0.70 -2.33", "Pt 0.04 -1.71 -2.33"]}}, "as_the_other_functionals_relaxed_it": {"rev-vdW-DF2": {"lattice_longer_by_percent": 0.7, "bond_from_its_O_to_Pt_ang": 2.15}, "vdW-DF2": {"lattice_longer_by_percent": 4.9, "bond_from_its_O_to_Pt_ang": 2.21}, "RPBE": {"lattice_longer_by_percent": 1.7, "bond_from_its_O_to_Pt_ang": 2.18}}, "orbital_levels_from_the_vacuum_eV": {"about": "An empty level within 1.2 eV of the vacuum is left out.", "r²SCAN+rVV10": {"free_adsorbate": {"highest_filled": -7.69, "lowest_empty": -5.34}}}, "notes_on_the_results": {"doubts": ["In r²SCAN+rVV10, the DFT code gave the warning unconfirmed_nonmagnetic_state for the slab with the adsorbate."]}, "runs_below": "They are those on the slab with its adsorbate, and any that ran out of memory. The references' had like inputs, and are left out with their warnings. The first steps were stopped after six on purpose, which the DFT code can call a failure.", "run_times": ["relaxations with a learned potential, and not DFT (66 atoms): 10 s on one shared H100.", "search for poses with the learned potential PET-MAD-S 1.6.0 and D3 (66 atoms): 241 s on 16 vCPUs (Intel Xeon).", "r²SCAN+rVV10 first steps from several poses in the DFT code, 2 runs (66 atoms): 1,431 to 1,574 s each on 8 vCPUs (AMD EPYC).", "r²SCAN+rVV10 relaxation (66 atoms): 175 s on 8 vCPUs (AMD EPYC).", "r²SCAN+rVV10 forces at displaced structures, for vibrations, in the DFT code (66 atoms): 1,983 s on 8 vCPUs (AMD EPYC).", "r²SCAN+rVV10 single point (66 atoms): 2,495 s on 16 vCPUs (AMD EPYC).", "r²SCAN+rVV10 single point, 3 runs (66 atoms): 429 to 674 s each on 8 vCPUs (AMD EPYC).", "rev-vdW-DF2 relaxation (66 atoms): 218 s on 8 vCPUs (AMD EPYC).", "rev-vdW-DF2 single point (66 atoms): 143 s on 8 vCPUs (AMD EPYC).", "vdW-DF2 relaxation (66 atoms): 407 s on 8 vCPUs (AMD EPYC).", "vdW-DF2 single point (66 atoms): 125 s on 8 vCPUs (AMD EPYC).", "RPBE relaxation (66 atoms): 276 s on 8 vCPUs (AMD EPYC).", "RPBE single point (66 atoms): 78 s on 8 vCPUs (AMD EPYC)."]}